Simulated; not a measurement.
{"material": "amorphous Si₂N₂O", "defect": "interstitial K", "method": "These results are calculated by density functional theory, in the hybrid HSE06 unless a key names another functional. The film is modelled by 6 periodic cells, with no surface, which were chosen from 32 for a low energy, a wide gap and few dangling bonds. First the learned potential PET-MAD-S 1.6 quenched 1 from the melt at about 60 K/ps, with springs to keep hot anions from pairing; learned NEP potentials quenched 5 from the melt at about 4 K/ps and a chosen density, with springs against gas molecules, and the learned PET-MAD-S 1.6 annealed those. r²SCAN then aged each by keeping whichever of over 100 local disturbances lowered it, and r²SCAN+rVV10 relaxed it to zero stress. Plain r²SCAN then relaxed its atoms once more. Each site is a random hollow of a cell. The film only relaxes about the defect, and isn't melted or annealed with it, so an impurity that was there during growth may be bonded otherwise. The search can move the defect by a bond or more, and to another place at each charge. Our plane-wave PAW DFT code relaxed each charge at fixed volume and spin, first in r²SCAN (500 eV) from distorted starts and from the neighbouring charges' structures, and then in HSE06 (450 eV) from the best of those, at the k-point (¼, ¼, ¼), with Γ too for the band edges. Spin–orbit coupling and zero-point motion are left out. Charged cells have Kumagai and Oba's correction, and vertical levels that of Gake et al., both in our own code, with the film's dielectric constants from perturbation theory in r²SCAN, at Γ in one to three of its cells.", "known_error": "In our tests, mostly on vacancies, H and main-group guests in oxides and nitrides, a site's thermodynamic level in HSE06 moved by 0.05 eV in VASP at the same structures (root mean square), by 0.2 in a cell four times as large, and by 0.2 with 60% more starts, which moved a mean of six sites by 0.1. Most hardly moved, and a few by 1 eV or more. Those starts moved HSE06's vertical levels by 0.4 eV, and formation energies in both HSE06 and r²SCAN by 0.2, apart from two sites in Si₃N₄. Where we compared them, HSE06's gaps of such cells lay from about 1.5 eV under measured ones (SiO₂ and AlN) to about 1 over (Nb₂O₅), so whether a level near an edge is in a real film's gap isn't settled.", "check_against_measurements": "We found no measured level of an identified defect in an amorphous nitride. In HSE06, eleven vertical levels in amorphous oxides were 0.9 eV from measured absorption, photoemission and detrapping energies (root mean square), which misses our bar of 0.6, though an absorption also has the attraction that these leave out. The error in a change was 1.2 eV, against 2.1 for predicting none. HSE06's thermodynamic levels in two silicate glasses failed against redox potentials in melts: under 80% of pairs were in order, and changes were worse than predicting none. A melt compensates each charge and these cells don't, and the errors follow the defect's charge, by about 1 eV for each unit.", "definitions": "A level is the Fermi level at which two relaxed charges are equal in energy, whatever barrier lies between them. A vertical level keeps the atoms of its first charge, and has no attraction between electron and hole. Each method's edges are its own highest filled and lowest empty levels of the same cell with nothing added. They can be tail states, and they and the film's own traps can lie on the miscoordinated atoms that a fast quench leaves. U is the level at which a charge gains an electron less that at which it loses one. It is given only at sites where every carrier is on or beside the defect, and the spin on the K changes in both steps with no bond between anions made or broken, so its mean needn't be the difference of the mean levels. A carrier counts as spread if under about half of it lies in a sphere of 15 atoms' volume. So small a cell can't hold a shallow, hydrogen-like state. A state with no unpaired electron is spin-restricted. Each method has its own state of each charge, which is the lowest that it found, except that one with a spread carrier has to be 0.7 eV lower to count, and one with a carrier trapped elsewhere 0.5 eV. Charges that weren't tried can be lower, as the film itself can trap further carriers. A bond is any contact within 0.45 Å of the covalent radii's sum that no third atom bridges at over 80°. Formation energies have the Fermi level at the method's own valence edge, and exchange atoms with bcc K. They leave out what the glass itself gained, where undoing the defect shows a gain. If the K held all the change, its formal valence would be the charge. An atom's spin or share is that in its Voronoi cell.", "charges_tried": ["+1", "0"], "site": "1 of 6", "place_angstrom": [6.68, 8.96, 0.98], "the_host_cells_atoms_by_number_of_bonds_in_r2scan": {"N": {"3": 44}, "O": {"2": 22}, "Si": {"4": 44}}, "structure_before_relaxing_made_from_the_r2scan_host": {"lattice_angstrom": [[11.022, -0.137, 0.061], [-0.137, 10.921, 0.035], [0.061, 0.035, 10.791]], "positions_angstrom": {"N1": [3.45, 0.89, 3.95], "N2": [7.99, 3.3, 9.17], "N3": [1.53, 9.65, 4.34], "N4": [6.12, 5.06, 7.89], "N5": [3.49, 0.44, 9.02], "N6": [10.26, 2.83, 3.14], "N7": [5.55, 7.4, 6.23], "N8": [6.37, 1.04, 4.39], "N9": [5.03, 4.61, 10.49], "N10": [3.64, 9.05, 10.58], "N11": [4.93, 0.68, 6.58], "N12": [4.88, 2.7, 8.5], "N13": [4.54, 2.79, 2.05], "N14": [6.62, 2.12, 0.44], "N15": [1.38, 8.79, 1.58], "N16": [0.16, 9.2, 6.72], "N17": [6.08, 4.74, 2.17], "N18": [4.64, 6.94, 9.14], "N19": [0.5, 1.02, 10.42], "N20": [4.67, 9.4, 4.94], "N21": [1.73, 7.89, 9.53], "N22": [10.86, 1.03, 7.78], "N23": [0.22, 6.28, 5.93], "N24": [6.95, 2.76, 6.6], "N25": [2.53, 2.38, 7.16], "N26": [7.3, 9.43, 4.46], "N27": [10.36, 9.59, 9.31], "N28": [8.84, 5.11, 7.34], "N29": [10.56, 7.89, 3.03], "N30": [3.05, 0.75, 0.91], "N31": [2.53, 7.8, 6.18], "N32": [8.3, 6.75, 2.13], "N33": [10.37, 7.36, 0.24], "N34": [9.1, 0.98, 10.05], "N35": [9.21, 7.87, 5.26], "N36": [0.75, 1.43, 5.12], "N37": [8.6, 5.72, 10.04], "N38": [2.05, 6.96, 3.7], "N39": [0.64, 3.85, 7.04], "N40": [9.26, 0.19, 4.24], "N41": [9.79, 4.44, 0.94], "N42": [3.1, 6.57, 0.95], "N43": [4.09, 9.12, 7.78], "N44": [10.11, 7.2, 8.21], "O45": [8.88, 10.09, 6.84], "O46": [9.87, 9.85, 1.2], "O47": [10.54, 3.34, 9.5], "O48": [2.37, 10.61, 6.56], "O49": [6.84, 0.93, 8.58], "O50": [6.06, 7.17, 3.55], "O51": [3.49, 4.93, 3.18], "O52": [5.25, 3.57, 4.64], "O53": [3.29, 4.76, 8.22], "O54": [2.64, 5.07, 5.75], "O55": [0.96, 5.16, 2.22], "O56": [7.74, 3.3, 3.99], "O57": [2.48, 2.73, 9.91], "O58": [1.22, 2.88, 1.32], "O59": [0.76, 0.7, 2.84], "O60": [7.61, 0.08, 2.02], "O61": [5.17, 0.2, 2.26], "O62": [9.73, 3.52, 5.61], "O63": [5.55, 10.76, 10.72], "O64": [5.86, 6.99, 0.84], "O65": [9.43, 5.41, 3.97], "O66": [7.38, 7.38, 8.23], "Si67": [5.92, 6.76, 7.84], "Si68": [9.25, 3.81, 4.11], "Si69": [10.39, 4.69, 6.56], "Si70": [5.65, 3.52, 0.91], "Si71": [5.9, 1.73, 7.52], "Si72": [6.59, 2.67, 4.93], "Si73": [6.59, 6.4, 2.18], "Si74": [6.31, 0.56, 1.16], "Si75": [4.82, 4.06, 3.15], "Si76": [1.79, 0.45, 4.12], "Si77": [10.37, 7.54, 6.53], "Si78": [-0.01, 8.1, 9.4], "Si79": [3.89, 10.71, 10.58], "Si80": [7.62, 0.06, 3.66], "Si81": [3.29, 2.1, 8.67], "Si82": [8.79, 9.6, 5.28], "Si83": [3.92, 1.23, 2.32], "Si84": [9.26, 6.14, 0.75], "Si85": [4.81, 4.37, 8.78], "Si86": [4.87, 0.24, 4.88], "Si87": [9.22, 4.12, 10.12], "Si88": [6.03, 8.3, 4.73], "Si89": [10.08, 10.69, 10.61], "Si90": [1.87, 6.44, 5.35], "Si91": [4.15, 8.36, 6.25], "Si92": [1.65, 9.28, 5.99], "Si93": [9.28, 7.0, 3.66], "Si94": [0.86, 2.12, 6.69], "Si95": [7.5, 4.04, 7.65], "Si96": [10.61, 1.26, 3.86], "Si97": [2.34, 4.12, 7.06], "Si98": [3.67, 10.72, 7.55], "Si99": [4.69, 6.29, 10.82], "Si100": [10.53, 1.73, 9.34], "Si101": [10.69, 8.48, 1.47], "Si102": [2.33, 8.04, 0.41], "Si103": [8.66, 6.42, 8.5], "Si104": [7.6, 1.76, 9.76], "Si105": [0.05, 3.86, 1.82], "Si106": [10.28, 10.24, 7.7], "Si107": [1.23, 8.39, 3.25], "Si108": [1.76, 1.75, 0.3], "Si109": [2.42, 5.86, 2.42], "Si110": [3.47, 8.23, 9.07], "K111": [6.68, 8.96, 0.98]}}, "gap_in_hse06_ev": 5.14, "gap_in_r2scan_ev": 4.16, "levels": [{"charges": "+1/0", "above_valence_edge_in_hse06_ev": 3.88, "below_conduction_edge_in_hse06_ev": 1.26, "above_valence_edge_in_r2scan_ev": 3.14, "notes_on_hse06": ["Here a carrier lies mainly on the film's atoms beyond the defect's first neighbours at charge 0, in a trap that the film has anyway or that the defect made."]}], "states_in_hse06": [{"charge": "+1", "unpaired_electrons": 0, "lowest_of_the_charges_tried_at_fermi_levels": "below 3.88 eV", "formation_energy_in_r2scan_ev": -3.83, "correction_included_in_hse06_ev": 0.5, "bonds_of_the_added_K": "O at 2.58, O at 2.59, O at 2.73, Si at 3.37 Å", "unpaired_electrons_tried_in_either_method": [0], "starts": {"HSE06": 1, "r²SCAN": 7}, "largest_force_ev_per_angstrom": 0.008, "relaxed_positions_of_atoms_that_moved_over_0.15_angstrom": {"K111": [7.2, 8.93, -0.55]}}, {"charge": "0", "unpaired_electrons": 1, "carriers": "some trapped elsewhere in the film", "lowest_of_the_charges_tried_at_fermi_levels": "above 3.88 eV", "formation_energy_in_r2scan_ev": -0.69, "bonds_of_the_added_K": "O at 2.62, O at 2.62, O at 2.65 Å", "atoms_with_most_spin": [{"atom": "Si93", "spin": 0.51, "from_the_added_atom_angstrom": 4.9, "bonds": "O at 1.68, N at 1.74, N at 1.94, N at 1.98 Å"}, {"atom": "N35", "spin": 0.11, "from_the_added_atom_angstrom": 5.5, "bonds": "Si at 1.68, Si at 1.72, Si at 1.94 Å"}], "unpaired_electrons_tried_in_either_method": [1], "starts": {"HSE06": 2, "r²SCAN": 14}, "largest_force_ev_per_angstrom": 0.021, "relaxed_positions_of_atoms_that_moved_over_0.15_angstrom": {"N16": [0.31, 9.19, 6.91], "N32": [8.22, 6.71, 1.96], "N35": [9.37, 8.01, 5.39], "O50": [5.94, 7.25, 3.42], "Si93": [9.05, 7.06, 3.73], "K111": [7.25, 8.85, -0.43]}}]}